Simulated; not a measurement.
{"series": "Gases through monolayer 1T-PtSe₂ with no defect", "what_changes": "the gas", "about": "These values are gathered from the members' own records, and the series may have further members that aren't given here. A pair of members is compared in the methods that have both. The methods disagree on it if two put it in opposite orders, each by more than any stated margin, and it's otherwise too close to tell if one is within that margin. Signs are counted likewise. A percentage is null where the mean size is within the margin. Agreement between methods doesn't show that they're right.", "quantities": [{"quantity": "the highest saddle on the lowest way through that was found, over the free gas and the empty sheet (negative where it's no barrier to a molecule that comes from the gas), in eV", "methods_and_checks": ["Plane-wave PAW DFT in VASP 6.6.1, on a neutral, free-standing sheet. r²SCAN+rVV10 (in TaS₂ and NbS₂, rev-vdW-DF2) relaxed the minima and paths, which the learned potential PET-MAD-S 1.6 proposed, and the other functionals are single points at its structures. Energies are static, with no zero-point terms. This kind missed four of its five marks against measurements, in r²SCAN+rVV10, one of them only for want of two rates. The barriers out of bilayer silica's cage for Ar, Kr and Xe are 1% under, 11% over and 22% over those that we infer from release temperatures on Ru (Zhong et al., Adv. Funct. Mater. 29, 1806583), so their rise from Ar to Xe is 57% too steep. Ten wells on graphene are 19% deeper in all than values scaled from graphite's, and neon's twice as deep. Three wells' heights are within 4%. Of twelve measured limits on rates through perfect sheets, ten are met, and for two we have no rate. We found no measured barrier for a known vacancy, boundary or hole, so those are unchecked. The search can miss a lower path or minimum. Eight random cases were searched again, harder and from another seed: seven gave the same within 2 meV, and one a top 16% higher. In cells 1.8 times as large, three cases on graphene and h-BN had tops and wells within 7%. The other functionals are at the main one's lattice constant, so part of their spread is strain. In graphene and h-BN, RPBE gains about 0.8 eV for each Å by which the sheet's bonds lengthen in all, which can be most of a low barrier, and rev-vdW-DF2 a third of that. On the chalcogenides that turns the relaxations' noise into up to 0.01 eV, or all of helium's well. "], "members": [{"member": "H₂", "note": "There is no barrier to give, as the learned potential found no way on which the gas came through whole and left the sheet's atoms in their places. DFT didn't test that."}, {"member": "He", "r²SCAN+rVV10": 4.2, "HSE06+D3(BJ)": 4.37, "rev-vdW-DF2": 4.03, "RPBE+D3(0)": 4.13}, {"member": "Ne", "note": "The finer k-mesh moved r²SCAN+rVV10's top by 0.34 eV (6%), so it probably depends on the cell's size too.", "r²SCAN+rVV10": 5.59, "HSE06+D3(BJ)": 6.1, "rev-vdW-DF2": 5.38, "RPBE+D3(0)": 5.71}], "agreement": {"margin": 0.05, "all methods": {"on_each_member's_sign": {"agree": 2, "disagree": 0}, "on_each_pair's_order": {"agree": 1, "disagree": 0}}, "HSE06+D3(BJ) against r²SCAN+rVV10": {"on_each_member's_sign": {"agree": 2, "disagree": 0}, "on_each_pair's_order": {"agree": 1, "disagree": 0}, "mean_difference": 0.34, "mean_absolute_difference_as_percent_of_the_mean_size": 6.9, "mean_absolute_difference_in_changes_between_members_as_percent_of_their_mean_size": 24.5}, "rev-vdW-DF2 against r²SCAN+rVV10": {"on_each_member's_sign": {"agree": 2, "disagree": 0}, "on_each_pair's_order": {"agree": 1, "disagree": 0}, "mean_difference": -0.19, "mean_absolute_difference_as_percent_of_the_mean_size": 3.9, "mean_absolute_difference_in_changes_between_members_as_percent_of_their_mean_size": 2.9}, "RPBE+D3(0) against r²SCAN+rVV10": {"on_each_member's_sign": {"agree": 2, "disagree": 0}, "on_each_pair's_order": {"agree": 1, "disagree": 0}, "mean_difference": 0.025, "mean_absolute_difference_as_percent_of_the_mean_size": 1.9, "mean_absolute_difference_in_changes_between_members_as_percent_of_their_mean_size": 13.7}}}, {"quantity": "the lowest unbonded minimum that was found at the opening before any hump of the way through, from above, over the free gas and the empty sheet (negative where it binds), in eV", "methods_and_checks": ["Plane-wave PAW DFT in VASP 6.6.1, on a neutral, free-standing sheet. r²SCAN+rVV10 (in TaS₂ and NbS₂, rev-vdW-DF2) relaxed the minima and paths, which the learned potential PET-MAD-S 1.6 proposed, and the other functionals are single points at its structures. Energies are static, with no zero-point terms. This kind missed four of its five marks against measurements, in r²SCAN+rVV10, one of them only for want of two rates. The barriers out of bilayer silica's cage for Ar, Kr and Xe are 1% under, 11% over and 22% over those that we infer from release temperatures on Ru (Zhong et al., Adv. Funct. Mater. 29, 1806583), so their rise from Ar to Xe is 57% too steep. Ten wells on graphene are 19% deeper in all than values scaled from graphite's, and neon's twice as deep. Three wells' heights are within 4%. Of twelve measured limits on rates through perfect sheets, ten are met, and for two we have no rate. We found no measured barrier for a known vacancy, boundary or hole, so those are unchecked. The search can miss a lower path or minimum. Eight random cases were searched again, harder and from another seed: seven gave the same within 2 meV, and one a top 16% higher. In cells 1.8 times as large, three cases on graphene and h-BN had tops and wells within 7%. The other functionals are at the main one's lattice constant, so part of their spread is strain. In graphene and h-BN, RPBE gains about 0.8 eV for each Å by which the sheet's bonds lengthen in all, which can be most of a low barrier, and rev-vdW-DF2 a third of that. On the chalcogenides that turns the relaxations' noise into up to 0.01 eV, or all of helium's well. "], "members": [{"member": "H₂", "r²SCAN+rVV10": -0.027, "HSE06+D3(BJ)": -0.066, "rev-vdW-DF2": -0.037, "RPBE+D3(0)": -0.05}, {"member": "He", "r²SCAN+rVV10": -0.008, "HSE06+D3(BJ)": -0.024, "rev-vdW-DF2": -0.013, "RPBE+D3(0)": -0.018}, {"member": "Ne", "r²SCAN+rVV10": -0.05, "HSE06+D3(BJ)": -0.042, "rev-vdW-DF2": -0.03, "RPBE+D3(0)": -0.034}], "agreement": {"margin": 0.02, "all methods": {"on_each_member's_sign": {"agree": 2, "disagree": 0, "too_close_to_tell": 1}, "on_each_pair's_order": {"agree": 0, "disagree": 1, "too_close_to_tell": 2}}, "HSE06+D3(BJ) against r²SCAN+rVV10": {"on_each_member's_sign": {"agree": 2, "disagree": 0, "too_close_to_tell": 1}, "on_each_pair's_order": {"agree": 0, "disagree": 1, "too_close_to_tell": 2}, "mean_difference": -0.0157, "mean_absolute_difference_as_percent_of_the_mean_size": 74.1, "mean_absolute_difference_in_changes_between_members_as_percent_of_their_mean_size": 111.9}, "rev-vdW-DF2 against r²SCAN+rVV10": {"on_each_member's_sign": {"agree": 2, "disagree": 0, "too_close_to_tell": 1}, "on_each_pair's_order": {"agree": 0, "disagree": 0, "too_close_to_tell": 3}, "mean_difference": 0.00167, "mean_absolute_difference_as_percent_of_the_mean_size": 41.2, "mean_absolute_difference_in_changes_between_members_as_percent_of_their_mean_size": 71.4}, "RPBE+D3(0) against r²SCAN+rVV10": {"on_each_member's_sign": {"agree": 2, "disagree": 0, "too_close_to_tell": 1}, "on_each_pair's_order": {"agree": 0, "disagree": 0, "too_close_to_tell": 3}, "mean_difference": -0.00567, "mean_absolute_difference_as_percent_of_the_mean_size": 57.6, "mean_absolute_difference_in_changes_between_members_as_percent_of_their_mean_size": 92.9}}}]}